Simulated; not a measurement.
{"formula": "NiFeNbO4F2", "space_group": "Pm", "property": "effective masses", "method": {"name": "r²SCAN+U without spin–orbit coupling or phonons, as the bare bands' conductivity masses, averaged over each edge's carriers at 300 K", "program": "The DFT code and BoltzTraP2 26.3.1"}, "notes": ["A carrier's mass is the harmonic mean over directions.", "The distance to the next band is the least at one k-point, among the states within 0.1 eV of the edge.", "The moments are held in their order, which a real crystal may have lost at 300 K. Another order, even of nearly the same energy, can halve or double a heavy mass.", "Values are capped at 50 mₑ. A heavier mass is only rough, and the interpolation's noise can make it far too light.", "These masses can depend strongly on the U, and with the same U two codes differed by a quarter in one of our tests. Real carriers in such a crystal may hop as small polarons, which are left out.", "The remaining notes are on the crystal's structure and ground state.", "In our tests on oxides, the gap in r²SCAN with a U missed measured ones by 0.5 eV on average, and was about as often too wide as too narrow.", "r²SCAN+U can choose the wrong magnetic order, or give one to a crystal that really has none."], "caution": "Some of these results are doubtful; see the notes after them.", "values": {"electron_mass_mₑ": 29, "electron_masses_by_direction_mₑ": {"along b": 15, "along a": 27, "along c": "over 50"}, "electron_density_of_states_mass_mₑ": 13, "effective_density_of_conduction_states_at_300_K_per_cm3": 1.1e+21, "distance_to_the_next_conduction_band_of_its_spin_eV": 0.01, "hole_mass_mₑ": 14, "hole_masses_by_direction_mₑ": {"along b": 6.4, "along a": 18, "along c": "over 50"}, "hole_density_of_states_mass_mₑ": 11, "effective_density_of_valence_states_at_300_K_per_cm3": 9e+20, "distance_to_the_next_valence_band_of_its_spin_eV": 0.08}, "structure": {"cell": {"a": 4.686, "b": 3.07, "c": 14.023, "beta": 90.35}, "sites": [["Ni", "1a", 0, 0, 0], ["Ni", "1b", 0.4931, 0.5, 0.8321], ["Fe", "1a", 0.9708, 0, 0.6538], ["Fe", "1a", 0.9786, 0, 0.3204], ["Nb", "1b", 0.4832, 0.5, 0.1567], ["Nb", "1b", 0.4764, 0.5, 0.4912], ["O", "1a", 0.3005, 0, 0.2295], ["O", "1a", 0.2993, 0, 0.5651], ["O", "1a", 0.69, 0, 0.1017], ["O", "1a", 0.6852, 0, 0.4361], ["O", "1b", 0.1903, 0.5, 0.3996], ["O", "1b", 0.2021, 0.5, 0.0633], ["O", "1b", 0.7922, 0.5, 0.2669], ["O", "1b", 0.7918, 0.5, 0.6], ["F", "1a", 0.2948, 0, 0.8932], ["F", "1a", 0.6967, 0, 0.7649], ["F", "1b", 0.1833, 0.5, 0.7299], ["F", "1b", 0.7973, 0.5, 0.9303]], "relaxed_in": "r²SCAN+U (U = 2.4 eV on Ni and 2.5 eV on Fe)", "starting_structure": "a calculated one from the Materials Project"}, "ground_state": {"method": "r²SCAN+U", "program": "dft", "energy_above_hull_meV_per_atom": 33, "magnetic_order": "antiferromagnetic"}, "notes_on_the_results": {"notes": ["Electrons: 15.0 mₑ along b, 26.8 along a and 8700 along c, with a harmonic mean of 28.8. Their density-of-states mass, with all bands and valleys, is 12.8 mₑ. At the edge's own wavevector, the next band of its spin lies 0.12 eV higher. Among the states within 0.1 eV of the edge, that vertical distance falls to about 0.01 eV.", "Holes: 6.37 mₑ along b, 18.1 along a and 850 along c, with a harmonic mean of 14.1. Their density-of-states mass, with all bands and valleys, is 10.9 mₑ. At the edge's own wavevector, the next band of its spin lies 0.20 eV lower. Among the states within 0.1 eV of the edge, that vertical distance falls to about 0.08 eV.", "The magnetic cell is twice as large as the crystal's primitive cell. That folds the bands, so the next band can be the same one, brought from another wavevector."], "on_the_method": {"known_error": "We have no test on magnets or on bands as narrow as its electrons' and holes', whose masses depend strongly on the functional and the U, and whose real carriers often hop as small polarons."}}, "run_times": {"this_property": ["r²SCAN+U single point with band energies, 8 runs (36 atoms, 100 k-points, spin-polarised): from 1.8 min (bands at 1 k-point) to 10 min (bands at 160 k-points) on 16 vCPUs (AMD EPYC), summing to 38 min.", "BoltzTraP2, band interpolation and Boltzmann transport (36 atoms, 20 bands, 336 irreducible k-points): 5 s on 4 vCPUs (AMD EPYC).", "Together these used 10 vCPU-hours."]}}